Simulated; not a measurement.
{"series": "A surface atom hands back one end group and leaves with two (the surface: Si(100)-(2×1), with one H on each dimer atom; the site: 1; the atom's end groups: X₃; the atom's bonds to the solid: 1; the earlier steps: 2 × HX; the group that moves: X)", "what_changes": "the halogen X", "about": "These values are gathered from the members' own records, and the series may have further members that aren't given here. A pair of members is compared in the methods that have both. The methods disagree on it if two put it in opposite orders, each by more than any stated margin, and it's otherwise too close to tell if one is within that margin. Signs are counted likewise. A percentage is null where the mean size is within the margin. Agreement between methods doesn't show that they're right.", "quantities": [{"quantity": "the barrier from the lowest earlier minimum on the surface to the saddle, in eV", "methods_and_checks": [{"for": ["Br"], "about": "Plane-wave PAW DFT on slabs in VASP 6.6.1, with no zero-point terms. A learned potential proposed the structures, r²SCAN+rVV10 converged them, and any other method is a single point on those. Against seven measured activation energies of eliminations from silanes, halodisilanes and germanes in the gas, r²SCAN+rVV10 with zero-point terms was off by 0.18 eV on average (8%), and missed our mark on the changes between like reactions (0.28 eV off, or about 100% of their mean size). On those molecules ωB97M-V (7%) and CCSD(T) (5%) met our marks. Taking SiF₂, SiCl₂, GeCl₂ or GeBr₂ out of a whole dimer on a perfect (100) terrace needed about twice the energy that their measured desorption temperatures imply (2.1 eV or 93% more, for an assumed prefactor of 10¹⁴ per second), which missed our mark, so a real face probably loses them by another route. These checks, and any counts of repeated searches, are from calculations in our DFT code, another code. The quickest 26 of 28 steps that were searched afresh in both codes had the same sort of outcome, though in one a search found only a part of the path. Their r²SCAN+rVV10 barriers and other energies differed by a mean 0.018 eV (under 2%), and by at most 0.05 eV but for two reaction energies (0.13 and 0.28 eV), whose searches probably found different products. The other 2 weren't compared. RPBE has no dispersion term, so can put a state that dispersion binds, as it does a large adsorbed molecule, far too high. The methods' agreement is therefore also counted without it. A value “on a cluster” is a hybrid's on the slab, corrected to the named method on a cluster that is cut from it, and so isn't independent of that hybrid's."}, {"for": ["I"], "about": "Plane-wave PAW DFT on slabs in VASP 6.6.1, with no zero-point terms. A learned potential proposed the structures, r²SCAN+rVV10 converged them, and any other method is a single point on those. Against seven measured activation energies of eliminations from silanes, halodisilanes and germanes in the gas, r²SCAN+rVV10 with zero-point terms was off by 0.18 eV on average (8%), and missed our mark on the changes between like reactions (0.28 eV off, or about 100% of their mean size). On those molecules ωB97M-V (7%) and CCSD(T) (5%) met our marks. Taking SiF₂, SiCl₂, GeCl₂ or GeBr₂ out of a whole dimer on a perfect (100) terrace needed about twice the energy that their measured desorption temperatures imply (2.1 eV or 93% more, for an assumed prefactor of 10¹⁴ per second), which missed our mark, so a real face probably loses them by another route. These checks, and any counts of repeated searches, are from calculations in our DFT code, another code. The quickest 26 of 28 steps that were searched afresh in both codes had the same sort of outcome, though in one a search found only a part of the path. Their r²SCAN+rVV10 barriers and other energies differed by a mean 0.018 eV (under 2%), and by at most 0.05 eV but for two reaction energies (0.13 and 0.28 eV), whose searches probably found different products. The other 2 weren't compared. RPBE has no dispersion term, so can put a state that dispersion binds, as it does a large adsorbed molecule, far too high. The methods' agreement is therefore also counted without it."}], "members": [{"member": "Br", "note": "Its own record lists a doubt. Its saddle is very loose, or another motion's. Earlier steps left its group in a pit, and the value includes the relief of any strain there.", "r²SCAN+rVV10": 1.48, "CCSD(T) on a cluster": 1.54, "HSE06-D3(BJ)": 1.44, "rev-vdW-DF2": 1.23, "RPBE": 1.25, "ωB97M-V on a cluster": 1.37}, {"member": "I", "note": "Its own record lists a doubt. Earlier steps left its group in a pit, and the value includes the relief of any strain there.", "r²SCAN+rVV10": 1.29, "HSE06-D3(BJ)": 1.22, "rev-vdW-DF2": 1.03, "RPBE": 1.13}], "agreement": {"margin": 0.03, "all methods but CCSD(T) on a cluster and RPBE and ωB97M-V on a cluster": {"on_each_member's_sign": {"agree": 2, "disagree": 0}, "on_each_pair's_order": {"agree": 1, "disagree": 0}}, "all methods": {"on_each_member's_sign": {"agree": 2, "disagree": 0}, "on_each_pair's_order": {"agree": 1, "disagree": 0}}, "HSE06-D3(BJ) against r²SCAN+rVV10": {"on_each_member's_sign": {"agree": 2, "disagree": 0}, "on_each_pair's_order": {"agree": 1, "disagree": 0}, "mean_difference": -0.055, "mean_absolute_difference_as_percent_of_the_mean_size": 4.0, "mean_absolute_difference_in_changes_between_members_as_percent_of_their_mean_size": 15.8}, "rev-vdW-DF2 against r²SCAN+rVV10": {"on_each_member's_sign": {"agree": 2, "disagree": 0}, "on_each_pair's_order": {"agree": 1, "disagree": 0}, "mean_difference": -0.255, "mean_absolute_difference_as_percent_of_the_mean_size": 18.4, "mean_absolute_difference_in_changes_between_members_as_percent_of_their_mean_size": 5.3}, "RPBE against r²SCAN+rVV10": {"on_each_member's_sign": {"agree": 2, "disagree": 0}, "on_each_pair's_order": {"agree": 1, "disagree": 0}, "mean_difference": -0.195, "mean_absolute_difference_as_percent_of_the_mean_size": 14.1, "mean_absolute_difference_in_changes_between_members_as_percent_of_their_mean_size": 36.8}}}, {"quantity": "the largest rise on the whole way from the reactants to the products, any desorption included, in eV", "methods_and_checks": [{"for": ["Br"], "about": "Plane-wave PAW DFT on slabs in VASP 6.6.1, with no zero-point terms. A learned potential proposed the structures, r²SCAN+rVV10 converged them, and any other method is a single point on those. Against seven measured activation energies of eliminations from silanes, halodisilanes and germanes in the gas, r²SCAN+rVV10 with zero-point terms was off by 0.18 eV on average (8%), and missed our mark on the changes between like reactions (0.28 eV off, or about 100% of their mean size). On those molecules ωB97M-V (7%) and CCSD(T) (5%) met our marks. Taking SiF₂, SiCl₂, GeCl₂ or GeBr₂ out of a whole dimer on a perfect (100) terrace needed about twice the energy that their measured desorption temperatures imply (2.1 eV or 93% more, for an assumed prefactor of 10¹⁴ per second), which missed our mark, so a real face probably loses them by another route. These checks, and any counts of repeated searches, are from calculations in our DFT code, another code. The quickest 26 of 28 steps that were searched afresh in both codes had the same sort of outcome, though in one a search found only a part of the path. Their r²SCAN+rVV10 barriers and other energies differed by a mean 0.018 eV (under 2%), and by at most 0.05 eV but for two reaction energies (0.13 and 0.28 eV), whose searches probably found different products. The other 2 weren't compared. RPBE has no dispersion term, so can put a state that dispersion binds, as it does a large adsorbed molecule, far too high. The methods' agreement is therefore also counted without it. A value “on a cluster” is a hybrid's on the slab, corrected to the named method on a cluster that is cut from it, and so isn't independent of that hybrid's."}, {"for": ["I"], "about": "Plane-wave PAW DFT on slabs in VASP 6.6.1, with no zero-point terms. A learned potential proposed the structures, r²SCAN+rVV10 converged them, and any other method is a single point on those. Against seven measured activation energies of eliminations from silanes, halodisilanes and germanes in the gas, r²SCAN+rVV10 with zero-point terms was off by 0.18 eV on average (8%), and missed our mark on the changes between like reactions (0.28 eV off, or about 100% of their mean size). On those molecules ωB97M-V (7%) and CCSD(T) (5%) met our marks. Taking SiF₂, SiCl₂, GeCl₂ or GeBr₂ out of a whole dimer on a perfect (100) terrace needed about twice the energy that their measured desorption temperatures imply (2.1 eV or 93% more, for an assumed prefactor of 10¹⁴ per second), which missed our mark, so a real face probably loses them by another route. These checks, and any counts of repeated searches, are from calculations in our DFT code, another code. The quickest 26 of 28 steps that were searched afresh in both codes had the same sort of outcome, though in one a search found only a part of the path. Their r²SCAN+rVV10 barriers and other energies differed by a mean 0.018 eV (under 2%), and by at most 0.05 eV but for two reaction energies (0.13 and 0.28 eV), whose searches probably found different products. The other 2 weren't compared. RPBE has no dispersion term, so can put a state that dispersion binds, as it does a large adsorbed molecule, far too high. The methods' agreement is therefore also counted without it."}], "members": [{"member": "Br", "note": "Its own record lists a doubt. Earlier steps left its group in a pit, and the value includes the relief of any strain there.", "r²SCAN+rVV10": 1.74, "CCSD(T) on a cluster": 1.81, "HSE06-D3(BJ)": 1.96, "rev-vdW-DF2": 1.52, "RPBE": 1.25, "ωB97M-V on a cluster": 1.68}, {"member": "I", "note": "Its own record lists a doubt. Earlier steps left its group in a pit, and the value includes the relief of any strain there.", "r²SCAN+rVV10": 1.52, "HSE06-D3(BJ)": 1.88, "rev-vdW-DF2": 1.37, "RPBE": 1.13}], "agreement": {"margin": 0.03, "all methods but CCSD(T) on a cluster and RPBE and ωB97M-V on a cluster": {"on_each_member's_sign": {"agree": 2, "disagree": 0}, "on_each_pair's_order": {"agree": 1, "disagree": 0}}, "all methods": {"on_each_member's_sign": {"agree": 2, "disagree": 0}, "on_each_pair's_order": {"agree": 1, "disagree": 0}}, "HSE06-D3(BJ) against r²SCAN+rVV10": {"on_each_member's_sign": {"agree": 2, "disagree": 0}, "on_each_pair's_order": {"agree": 1, "disagree": 0}, "mean_difference": 0.29, "mean_absolute_difference_as_percent_of_the_mean_size": 17.8, "mean_absolute_difference_in_changes_between_members_as_percent_of_their_mean_size": 63.6}, "rev-vdW-DF2 against r²SCAN+rVV10": {"on_each_member's_sign": {"agree": 2, "disagree": 0}, "on_each_pair's_order": {"agree": 1, "disagree": 0}, "mean_difference": -0.185, "mean_absolute_difference_as_percent_of_the_mean_size": 11.3, "mean_absolute_difference_in_changes_between_members_as_percent_of_their_mean_size": 31.8}, "RPBE against r²SCAN+rVV10": {"on_each_member's_sign": {"agree": 2, "disagree": 0}, "on_each_pair's_order": {"agree": 1, "disagree": 0}, "mean_difference": -0.44, "mean_absolute_difference_as_percent_of_the_mean_size": 27.0, "mean_absolute_difference_in_changes_between_members_as_percent_of_their_mean_size": 45.5}}}, {"quantity": "the reaction energy, in eV", "methods_and_checks": [{"for": ["Br"], "about": "Plane-wave PAW DFT on slabs in VASP 6.6.1, with no zero-point terms. A learned potential proposed the structures, r²SCAN+rVV10 converged them, and any other method is a single point on those. Against seven measured activation energies of eliminations from silanes, halodisilanes and germanes in the gas, r²SCAN+rVV10 with zero-point terms was off by 0.18 eV on average (8%), and missed our mark on the changes between like reactions (0.28 eV off, or about 100% of their mean size). On those molecules ωB97M-V (7%) and CCSD(T) (5%) met our marks. Taking SiF₂, SiCl₂, GeCl₂ or GeBr₂ out of a whole dimer on a perfect (100) terrace needed about twice the energy that their measured desorption temperatures imply (2.1 eV or 93% more, for an assumed prefactor of 10¹⁴ per second), which missed our mark, so a real face probably loses them by another route. These checks, and any counts of repeated searches, are from calculations in our DFT code, another code. The quickest 26 of 28 steps that were searched afresh in both codes had the same sort of outcome, though in one a search found only a part of the path. Their r²SCAN+rVV10 barriers and other energies differed by a mean 0.018 eV (under 2%), and by at most 0.05 eV but for two reaction energies (0.13 and 0.28 eV), whose searches probably found different products. The other 2 weren't compared. RPBE has no dispersion term, so can put a state that dispersion binds, as it does a large adsorbed molecule, far too high. The methods' agreement is therefore also counted without it. A value “on a cluster” is a hybrid's on the slab, corrected to the named method on a cluster that is cut from it, and so isn't independent of that hybrid's."}, {"for": ["I"], "about": "Plane-wave PAW DFT on slabs in VASP 6.6.1, with no zero-point terms. A learned potential proposed the structures, r²SCAN+rVV10 converged them, and any other method is a single point on those. Against seven measured activation energies of eliminations from silanes, halodisilanes and germanes in the gas, r²SCAN+rVV10 with zero-point terms was off by 0.18 eV on average (8%), and missed our mark on the changes between like reactions (0.28 eV off, or about 100% of their mean size). On those molecules ωB97M-V (7%) and CCSD(T) (5%) met our marks. Taking SiF₂, SiCl₂, GeCl₂ or GeBr₂ out of a whole dimer on a perfect (100) terrace needed about twice the energy that their measured desorption temperatures imply (2.1 eV or 93% more, for an assumed prefactor of 10¹⁴ per second), which missed our mark, so a real face probably loses them by another route. These checks, and any counts of repeated searches, are from calculations in our DFT code, another code. The quickest 26 of 28 steps that were searched afresh in both codes had the same sort of outcome, though in one a search found only a part of the path. Their r²SCAN+rVV10 barriers and other energies differed by a mean 0.018 eV (under 2%), and by at most 0.05 eV but for two reaction energies (0.13 and 0.28 eV), whose searches probably found different products. The other 2 weren't compared. RPBE has no dispersion term, so can put a state that dispersion binds, as it does a large adsorbed molecule, far too high. The methods' agreement is therefore also counted without it."}], "members": [{"member": "Br", "note": "Its own record lists a doubt. Earlier steps left its group in a pit, and the value includes the relief of any strain there.", "r²SCAN+rVV10": 1.74, "CCSD(T) on a cluster": 1.81, "HSE06-D3(BJ)": 1.96, "rev-vdW-DF2": 1.52, "RPBE": 0.49, "ωB97M-V on a cluster": 1.68}, {"member": "I", "note": "Its own record lists a doubt. Earlier steps left its group in a pit, and the value includes the relief of any strain there.", "r²SCAN+rVV10": 1.52, "HSE06-D3(BJ)": 1.88, "rev-vdW-DF2": 1.37, "RPBE": 0.21}], "agreement": {"margin": 0.03, "all methods but CCSD(T) on a cluster and RPBE and ωB97M-V on a cluster": {"on_each_member's_sign": {"agree": 2, "disagree": 0}, "on_each_pair's_order": {"agree": 1, "disagree": 0}}, "all methods": {"on_each_member's_sign": {"agree": 2, "disagree": 0}, "on_each_pair's_order": {"agree": 1, "disagree": 0}}, "HSE06-D3(BJ) against r²SCAN+rVV10": {"on_each_member's_sign": {"agree": 2, "disagree": 0}, "on_each_pair's_order": {"agree": 1, "disagree": 0}, "mean_difference": 0.29, "mean_absolute_difference_as_percent_of_the_mean_size": 17.8, "mean_absolute_difference_in_changes_between_members_as_percent_of_their_mean_size": 63.6}, "rev-vdW-DF2 against r²SCAN+rVV10": {"on_each_member's_sign": {"agree": 2, "disagree": 0}, "on_each_pair's_order": {"agree": 1, "disagree": 0}, "mean_difference": -0.185, "mean_absolute_difference_as_percent_of_the_mean_size": 11.3, "mean_absolute_difference_in_changes_between_members_as_percent_of_their_mean_size": 31.8}, "RPBE against r²SCAN+rVV10": {"on_each_member's_sign": {"agree": 2, "disagree": 0}, "on_each_pair's_order": {"agree": 1, "disagree": 0}, "mean_difference": -1.28, "mean_absolute_difference_as_percent_of_the_mean_size": 78.5, "mean_absolute_difference_in_changes_between_members_as_percent_of_their_mean_size": 27.3}}}]}